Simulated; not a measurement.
{"material": "A free film of monoclinic (P2₁/c) HfO2 with (110) faces, 8 layers of cations thick, at its crystal's own lattice, with 3 × (O replaced by NH) on each face of the cell", "series": ["A free film of monoclinic (P2₁/c) HfO2 with (110) faces, 8 layers of cations thick, at its crystal's own lattice, with both faces ended alike. What changes is the ending.", "A free film of HfO2 with faces that come from the fluorite cube's {110}, 8 layers of cations thick, at its crystal's own lattice, with 3 × (O replaced by NH) on each face of the cell. What changes is the phase and its face.", "A free film of monoclinic (P2₁/c) HfO2 with (110) faces, 8 layers of cations thick, at its crystal's own lattice, with n × (O replaced by NH) on each face of the cell. What changes is the number n.", "A free film of a compound in the phase monoclinic (P2₁/c) with (110) faces, 8 layers of cations thick, at its crystal's own lattice, with 3 × (O replaced by NH) on each face of the cell. What changes is the compound."], "method": "Plane-wave PAW DFT in VASP 6.6.1, with static nuclei and a 600 eV cutoff, on a neutral periodic film of Hf16O26N6H6 with 14 Å of vacuum and a dipole correction. It was cut from the crystal's r²SCAN+rVV10 structure (indexed on a cell of 5.087, 5.183 and 5.249 Å at 90.0°, 99.3° and 90.0°), with a face of 5.249 × 7.262 Å at 96.5°. Energies are on a 2×1 k-mesh that is shifted off Γ. Levels are on a 2×2 one with Γ, which can miss a band's edge, and so are HSE06's energies, as differences from r²SCAN+rVV10's. One-shot HSE06 is HSE06's energy and levels on r²SCAN+rVV10's orbitals, without self-consistency. There is no vibrational energy, substrate or electrode. The learned potential PET-MAD, with an electrostatic term of ours, relaxed 953 arrangements of a face on 2 cuts of the crystal, with the inside held, and then 63 whole films. It also relaxed 3 starts made from the forms that like films take at another thickness or strain, in a smaller cell or in a like compound. This film comes from such a start. With steps from PET-MAD, r²SCAN+rVV10 relaxed 8 structures, and this is the lowest that keeps the phase. The others ended +0.21, +0.42, +0.46, +0.49, +0.49, +0.72 and +0.73 eV from it. No larger cell was searched, and no other phase unless this film or a like one fell into it. Every atom was free, with no symmetry. The other functionals' values are single points on that structure and on its crystal's. By our own marks, a film keeps its phase if at most a twentieth of its middle layers' bonds break, as few are new, and as vectors they lie within 0.42 Å of the crystal's on average. A bond that moves by over 1.2 Å counts as broken.", "known_errors": ["We have no measured energy for this sort of ending.", "The crystals' ionisation energies in HSE06, one-shot or self-consistent, against 9 from photoemission on oxides and GaN: 7% off on average (our mark is 10%), and 3 are too large in size; the changes between them are 71% off (mark 50%), and 24 of 27 go the right way. This missed our marks.", "A search with twice the effort, from another seed, found a lower form, by over 0.02 J/m², in 3 of 34 films with an ending or moved ions that keep their phase. The largest gain was 0.09 J/m², or 8% of their mean surface energy.", "The records give the forms so found, but a film with no such start may have missed as much.", "With hydrogen on the faces, the levels depend on which of several nearly tied arrangements is lowest. In 33 of our first 94 watered films with several forms, those within 0.1 eV of each other differed by over 0.5 eV in the vacuum's step, and by up to 1.9 eV, or 30% of an ionisation energy.", "In PBEsol, Quantum ESPRESSO's energies for each area differ from VASP's by 1.1% on average, in 82 of our bare films.", "On average over the 348 of our bare HfO2 films that had both, one-shot HSE06 differs from self-consistent HSE06 by 0.3% in the energy for each area, +0.05 eV (+0.6%) in the ionisation energy and +0.13 eV (+2.5%) in the gap.", "Another code, our DFT code, with its own PAW files, puts the polar, antipolar and tetragonal crystals' r²SCAN+rVV10 energies over the monoclinic's within 2.1 meV per cation of VASP's, and within 3.5%."], "thickness_at_the_crystal's_density_nm": 1.44, "r²SCAN+rVV10_phase": "Of the 78 bonds that its middle has as cut, it has broken 0, and it has made 0 new. As vectors they lie 0.07 Å from the crystal's. The coordination there is 6.7. So it keeps its phase.", "energies": {"about": "The film's energy over that of its crystal and the gases, for the area of its two faces, so it's their mean. The cell takes up 6 NH3 and gives off 6 H2O, as free molecules at 0 K.", "surface_energy_J_per_m2": {"r²SCAN+rVV10": 3.279, "r²SCAN": 3.09, "PBEsol": 2.788, "LDA": 2.976, "one-shot HSE06": 2.841, "HSE06": 2.834, "spread_as_percent_of_the_main_value": 15}, "the_compound's_usual_phase": "monoclinic (P2₁/c)", "the_film's_energy_over_that_phase's_crystal_and_the_gases_meV_per_cation": {"r²SCAN+rVV10": 968.8, "r²SCAN": 913.1, "PBEsol": 823.9, "LDA": 879.4, "one-shot HSE06": 839.4, "HSE06": 837.5}, "coverage": "7.92 × (O replaced by NH) per nm²", "energy_of_the_change_from_the_bare_film_eV": {"for": "each (O replaced by NH)", "r²SCAN+rVV10": 1.086, "r²SCAN": 1.125, "PBEsol": 0.992, "LDA": 0.991, "one-shot HSE06": 1.044, "HSE06": 1.044, "methods_agree_on_the_sign": "yes"}}, "r²SCAN+rVV10_stress": {"about": "The film's stress beyond its crystal's, as the mean of its two faces. It's positive where a face would shrink, and x is along the cell's first axis.", "surface_stress_N_per_m": {"xx": -2.25, "yy": 1.19, "xy": 0.14}}, "levels_eV": {"the_top's_vacuum_over_the_bottom's": {"r²SCAN+rVV10": -0.01, "r²SCAN": -0.01, "PBEsol": -0.01, "LDA": -0.01, "HSE06": -0.01}, "about_the_edges": "Against the vacuum beside each face. The film's own edges are its last filled and first empty levels, wherever in the film they lie. The crystal's edges are those of the bulk, placed by the mean potential at the middle layers' cations, so they leave out surface states and confinement.", "the_film's_own_edges": {"r²SCAN+rVV10": {"top": {"ionisation_energy": 5.07, "electron_affinity": 1.37}, "bottom": {"ionisation_energy": 5.08, "electron_affinity": 1.37}, "gap": 3.7}, "one-shot HSE06": {"top": {"ionisation_energy": 5.68, "electron_affinity": 1.15}, "bottom": {"ionisation_energy": 5.68, "electron_affinity": 1.16}, "gap": 4.52}, "HSE06": {"top": {"ionisation_energy": 5.6, "electron_affinity": 1.17}, "bottom": {"ionisation_energy": 5.6, "electron_affinity": 1.17}, "gap": 4.43}}, "the_crystal's_edges": {"r²SCAN+rVV10": {"top": {"ionisation_energy": 5.39, "electron_affinity": 0.83}, "bottom": {"ionisation_energy": 5.39, "electron_affinity": 0.84}, "gap": 4.56}, "one-shot HSE06": {"top": {"ionisation_energy": 6.12, "electron_affinity": 0.37}, "bottom": {"ionisation_energy": 6.13, "electron_affinity": 0.37}, "gap": 5.75}, "HSE06": {"top": {"ionisation_energy": 5.98, "electron_affinity": 0.33}, "bottom": {"ionisation_energy": 5.99, "electron_affinity": 0.34}, "gap": 5.65}}, "change_in_the_crystal's_ionisation_energy_from_the_bare_film_as_the_faces'_mean": {"r²SCAN+rVV10": -0.8, "one-shot HSE06": -0.81, "HSE06": -0.86, "methods_agree_on_the_sign": "yes"}}, "r²SCAN+rVV10_structure": {"about": "Coordinations are Hoppe's effective ones, with their weighted bond lengths. An anion's charge is Bader's, with its hydrogens'. A face's anions are those down to 1.2 Å under its outer layer of cations.", "space_group_within_0.05_A": "P-1", "its_cut_leaves_two_like_faces": true, "the_crystal": {"coordination": 6.8, "bond_A": 2.125, "bader_charge_e": 2.65, "anions": ["4 O on 3 cations at 2.08 Å, -1.30 e", "4 O on 4 cations at 2.19 Å, -1.35 e"]}, "layers_of_cations_from_the_top": {"coordination": [5.3, 6.6, 6.8, 6.7, 6.7, 6.8, 6.6, 5.3], "bond_A": [2.084, 2.156, 2.129, 2.124, 2.124, 2.129, 2.156, 2.084], "bader_charge_e": [2.49, 2.58, 2.63, 2.65, 2.65, 2.63, 2.58, 2.49]}, "spacings_between_them_A": [1.349, 2.143, 1.468, 2.132, 1.468, 2.143, 1.349], "their_changes_from_the_crystal's_percent": [-10.3, 2.0, -2.4, 1.4, -2.4, 2.0, -10.3], "each_face's_anions_and_any_foreign_ones_inside": {"top": ["1 NH on 3 cations at 2.22 Å, -1.22 e", "1 NH2 on 2 cations at 2.30 Å, -0.65 e", "3 O on 3 cations at 2.12 Å, -1.33 e"], "bottom": ["1 NH on 3 cations at 2.22 Å, -1.21 e", "1 NH2 on 2 cations at 2.30 Å, -0.65 e", "3 O on 3 cations at 2.12 Å, -1.33 e"], "inside": ["2 N on 4 cations at 2.12 Å, -1.66 e"]}, "cell_A": [[5.249, 0.0, 0.0], [-0.822, 7.215, 0.0], [0.0, 0.0, 28.8]], "fractional_positions": {"H": "0.4995 0.5139 0.7572; 0.6481 0.8490 0.7528; 0.5134 0.0388 0.7492; 0.5177 0.7690 0.2507; 0.3833 0.9590 0.2471; 0.5317 0.2938 0.2428", "N": "0.5188 0.9126 0.7343; 0.3644 0.5016 0.7319; 0.3974 0.7416 0.6514; 0.6340 0.0660 0.3486; 0.6670 0.3059 0.2681; 0.5124 0.8951 0.2657", "O": "0.8830 0.5306 0.7206; 0.0419 0.0106 0.7115; 0.7142 0.2372 0.6791; 0.2382 0.3387 0.6521; 0.8960 0.7370 0.6510; 0.9687 0.0477 0.6011; 0.4699 0.0403 0.6011; 0.6147 0.4298 0.5969; 0.1326 0.5278 0.5727; 0.8155 0.7622 0.5529; 0.3316 0.8612 0.5291; 0.9819 0.2425 0.5255; 0.4839 0.2528 0.5226; 0.5473 0.5548 0.4773; 0.0493 0.5652 0.4745; 0.6996 0.9464 0.4709; 0.2157 0.0454 0.4471; 0.8985 0.2798 0.4273; 0.4165 0.3779 0.4031; 0.5614 0.7673 0.3988; 0.0626 0.7599 0.3988; 0.1353 0.0706 0.3489; 0.7933 0.4687 0.3478; 0.3173 0.5704 0.3208; 0.9892 0.7969 0.2884; 0.1484 0.2769 0.2794", "Hf": "0.0676 0.2925 0.7105; 0.1720 0.7465 0.7080; 0.6056 0.5052 0.6668; 0.6937 0.9665 0.6580; 0.1669 0.8010 0.5930; 0.2531 0.2723 0.5830; 0.6993 0.0144 0.5397; 0.7854 0.4902 0.5343; 0.2458 0.3175 0.4656; 0.3320 0.7932 0.4603; 0.7782 0.5353 0.4170; 0.8644 0.0066 0.4070; 0.3376 0.8411 0.3420; 0.4257 0.3023 0.3332; 0.8593 0.0610 0.2920; 0.9637 0.5150 0.2895"}}, "run_times": ["a crystal's r²SCAN+rVV10 relaxation in VASP, with steps from PET-MAD (12 atoms): 473 s on 16 vCPUs (AMD EPYC).", "a search of the faces with the learned potential PET-MAD, 7 runs (48 to 54 atoms): 143 to 274 s each on 16 vCPUs (AMD EPYC, Intel Xeon).", "a film's r²SCAN+rVV10 relaxation in VASP, with steps from PET-MAD, 9 runs (48 to 54 atoms): 388 to 735 s each on 16 vCPUs (AMD EPYC, Intel Xeon).", "relaxations with the learned potential PET-MAD, 5 runs (48 to 54 atoms): 19 to 46 s each on 8 vCPUs (AMD EPYC).", "a film's single points in VASP, in r²SCAN+rVV10, r²SCAN, PBEsol and the LDA, with Bader's charges by critic2, 2 runs (48 to 54 atoms): 740 to 893 s each on 16 vCPUs (AMD EPYC).", "a film's one-shot HSE06 single point in VASP, after one in r²SCAN+rVV10, 2 runs (48 to 54 atoms): 649 to 683 s each on 16 vCPUs (AMD EPYC, Intel Xeon).", "a film's HSE06 single point in VASP, after one in r²SCAN+rVV10, 2 runs (48 to 54 atoms): 2,405 to 4,142 s each on 32 vCPUs (AMD EPYC, Intel Xeon).", "a crystal's single points in VASP, in r²SCAN+rVV10, r²SCAN, PBEsol and the LDA, with Bader's charges by critic2 (12 atoms): 161 s on 8 vCPUs (AMD EPYC).", "a crystal's one-shot HSE06 single point in VASP, after one in r²SCAN+rVV10, 2 runs (12 atoms): 135 to 168 s each on 8 vCPUs (AMD EPYC).", "a crystal's HSE06 single point in VASP, after one in r²SCAN+rVV10, 2 runs (12 atoms): 583 to 1,142 s each on 32 vCPUs (AMD EPYC).", "a crystal's single points in VASP, in r²SCAN+rVV10, r²SCAN, PBEsol and the LDA, with Bader's charges by critic2 (12 atoms): 176 s on 16 vCPUs (AMD EPYC).", "a molecule's r²SCAN+rVV10 relaxation in VASP, and its single points in the other functionals, 2 runs (3 to 4 atoms): 344 to 457 s each on 16 vCPUs (AMD EPYC, Intel Xeon)."]}